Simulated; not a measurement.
{"formula": "FeTiF6", "space_group": "C2", "property": "magnetic ordering temperature, exchange couplings and magnons", "method": {"name": "r²SCAN+U (U = 2.5 eV on Fe and 1.4 eV on Ti) fit to collinear orders' energies, with a classical Monte Carlo", "program": "The DFT code and UppASD 6.0.2", "known_error": "On oxides and fluorides with a U it was mostly too low, and came within a quarter of the measured ordering temperature for 7 of 9 in our first test but only 1 of 11 in a second, where it gave 0.1 to 2 times the measured one, and it was far too high for a ferromagnetic iodide."}, "notes": ["The couplings are from the energies of collinear orders, with the relaxed crystal held. 26 runs were made, in cells of up to 64 atoms. The k-meshes have 12 to 27 points.", "The Curie–Weiss temperature is much rougher than an ordering temperature, and can have the wrong sign where couplings compete.", "A coupling's neighbours are the number of such pairs that an atom of its first site has, on average.", "With the same couplings, quantum spins S would have mean-field and Curie–Weiss temperatures (S + 1)/S times as large as these classical ones.", "With a U the couplings and magnons may still be too strong. Classical spins order too low, which can hide that in the temperature.", "An element's sites are numbered as they come in the structure.", "The remaining notes are on the crystal's structure and ground state.", "In our tests on five chlorides and bromides, the gap in r²SCAN with a U was up to 1.5 eV too narrow. We have tested no fluoride, whose gap may be several eV too narrow.", "r²SCAN+U can choose the wrong magnetic order, or give one to a crystal that really has none.", "With a U, an order of the d orbitals can distort a crystal far more than it really does."], "caution": "Some of these results are doubtful; see the notes after them.", "values": {"neel_temperature_K": 2.8, "mean_field_temperature_K": 4.1, "curie_weiss_temperature_K": -4.3, "model_keeps_the_order": true, "magnon_bandwidth_meV": 0.6, "fastest_magnon_speed_km_per_s": 0.45, "mean_spins_with_what_they_induce_μB": {"Fe1": 4.0, "Fe2": 4.0}, "chief_couplings": [{"pair": "Fe1–Fe1", "distance_Å": 4.97, "neighbours": 2, "spins": "opposed", "J_meV": -0.06}, {"pair": "Fe1–Fe1", "distance_Å": 5.04, "neighbours": 4, "spins": "half opposed", "J_meV": -0.04}, {"pair": "Fe2–Fe2", "distance_Å": 4.97, "neighbours": 2, "spins": "opposed", "J_meV": -0.04}, {"pair": "Fe2–Fe2", "distance_Å": 5.04, "neighbours": 4, "spins": "half opposed", "J_meV": -0.06}, {"pair": "Fe1–Fe2", "distance_Å": 5.47, "neighbours": 2, "spins": "half opposed", "J_meV": 0.03}, {"pair": "Fe1–Fe2", "distance_Å": 5.49, "neighbours": 2, "spins": "half opposed", "J_meV": -0.02}, {"pair": "Fe1–Fe2", "distance_Å": 5.55, "neighbours": 2, "spins": "parallel", "J_meV": 0.03}, {"pair": "Fe1–Fe2", "distance_Å": 7.44, "neighbours": 1, "spins": "opposed", "J_meV": -0.31}, {"pair": "Fe1–Fe2", "distance_Å": 7.44, "neighbours": 1, "spins": "opposed", "J_meV": -0.3}, {"pair": "Fe1–Fe2", "distance_Å": 7.44, "neighbours": 1, "spins": "opposed", "J_meV": -0.15}, {"pair": "Fe1–Fe2", "distance_Å": 7.46, "neighbours": 1, "spins": "opposed", "J_meV": -0.16}]}, "structure": {"cell": {"a": 4.969, "b": 8.768, "c": 9.358, "beta": 90.26}, "sites": [["Fe", "2a", 0, 0, 0], ["Fe", "2b", 0, 0.3401, 0.5], ["Ti", "4c", 0.008, 0.6717, 0.2507], ["F", "4c", 0.1211, 0.5123, 0.6328], ["F", "4c", 0.1411, 0.8278, 0.135], ["F", "4c", 0.1641, 0.8128, 0.6327], ["F", "4c", 0.1836, 0.1828, 0.6314], ["F", "4c", 0.1865, 0.5256, 0.1341], ["F", "4c", 0.2062, 0.1552, 0.1328]], "relaxed_in": "r²SCAN+U (U = 2.5 eV on Fe and 1.4 eV on Ti)", "starting_structure": "a calculated one from the Alexandria database"}, "ground_state": {"method": "r²SCAN+U", "program": "dft", "energy_above_hull_meV_per_atom": 9, "magnetic_order": "antiferromagnetic"}, "notes_on_the_results": {"notes": ["They are fitted to E = −Σ J e·e over pairs of unit vectors, so a positive J favours parallel spins. There are 16 couplings, out to 7.5 Å, which take in those of longer bonds. The fit has no separate term for 2 bonds within that reach, the shortest at 7.44 Å, so their couplings are either missing or taken in by others. The fit misses the energies by 0.00 meV per spin, where those energies span 1.1 meV per spin.", "All of one atom's couplings add up to: Fe1 +1.08, Fe2 +1.03 meV. In such a sum each counts as positive where it favours this order. In the model, parallel spins lie 1.1 meV per spin above this order, with the structure held.", "This order isn't quite stable in the model, but cooling it in UppASD finds nothing that is lower by a thousandth of its energy.", "The magnons are from linear spin-wave theory without anisotropy. The long waves' speed in the slowest direction couldn't be settled.", "The remaining notes are on the crystal's structure and ground state.", "The crystal's relaxation began in space group P-31c with 16 atoms in the primitive cell, and didn't keep that symmetry.", "The crystal lies 9 meV per atom above another structure of this formula, one from our own calculations in space group P-1."]}, "run_times": {"this_property": ["r²SCAN+U single point, 26 runs (spin-polarised): from 21 s (32 atoms, 24 k-points) to 2.8 min (64 atoms, 3×3×3 k-mesh) on 16 vCPUs (AMD EPYC), summing to 34 min.", "UppASD, classical Heisenberg Monte Carlo temperature scan with the model's ground state and spin waves (4 spins and 32 couplings per cell, supercells of some thousands of spins): 33 s on 16 vCPUs (AMD EPYC).", "Together these used 9.2 vCPU-hours."]}}